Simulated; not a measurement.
{"material": "amorphous SiO₂/largely crystalline HfO₂ with an oxide layer of B, at 3.6×10¹⁴ cations/cm²", "family": "thinner and thicker dipole layers between amorphous silica and largely crystalline hafnia", "design": {"dopant": "B", "codopant": null, "share": 50, "cations": 4}, "added_cations_1e14_per_cm2": {"B": 3.63}, "method": "Learned potentials made this structure. NEP89 quenched the two films, and PET-MAD relaxed them, and then, with every mass set to 25 u, melted the middle of the stack at 5000 K, held it at 3200 K for 4.5 ps, cooled it to 1400 K in 9 ps and then to 100 K, and relaxed it. r²SCAN at 500 eV (PAW, Γ point, dipole correction) then relaxed it for up to 12 steps, towards 0.12 eV/Å. Atoms tagged 0 stayed where the potentials put them, and those tagged 2 moved as one body. The undoped stacks' and crystalline oxides' values were calculated beforehand in the DFT code, with the same PAW files. A threshold shift is the vacuum step of a blank, which is the same stack with a layer of HfO₂, less this stack's. The blank's layer has as many cations as this one. What HSE06 adds to the blank is taken from a blank with eight. No cell was tested for whether bonds still join the silica to the hafnia.", "check_against_measurements": "At this dose the method failed its check. With La, Al and Y, mean shifts from the blank were 0.165 V off, where predicting no shift gives 0.166, though the three came out in the measured order. From the stack with no layer, which wasn't the check's zero, they were 0.05 V off. The measured values were interpolated or scaled from other doses, and the other elements and quantities are unchecked at this one. No measured shift was compared for B.", "limits": "There is no silicon channel, gate metal or fixed charge, and the layer was put at the interface by hand. The potentials have no explicit long-range electrostatics. PET-MAD's energies favour large dipoles more than r²SCAN's do, so it probably exaggerates differences between layers. The slab's free faces can set its gap. The melt's height is fixed by an assumed volume for each oxide, which the added thickness mostly repeats.", "note": "This is one small glass. Its step scatters from glass to glass by 0.6 to 1.2 V, depending on the layer, so only the mean of many is a prediction. A state's shares are as the DFT code divides it among the atoms, and another division would give other shares.", "zero_of_the_shifts": "The blank only adds HfO₂ to HfO₂, which should shift nothing, yet its vacuum step lies 0.21 ± 0.05 V from that of the stack with no layer, for an unknown cause. So the zero of these shifts is unsure by about that much, and those from the blank were mostly more negative than the measured ones. This layer's mean shift is negative from the blank and positive from the stack with no layer, so the calculation doesn't show which way it moves a threshold.", "threshold_shift_of_all_cells_V": {"mean": -0.098, "standard_error": 0.08, "cells": 127, "mean_from_the_stack_with_no_layer": 0.111}, "r2SCAN": {"vacuum_step_hafnia_less_silica_eV": -1.463, "slab_gap_eV": 4.306, "highest_filled_state_shares": {"Si": 0.0, "O": 0.96, "Hf": 0.04, "B": 0.0}, "lowest_empty_state_shares": {"Si": 0.0, "O": 0.39, "Hf": 0.61, "B": 0.01}, "threshold_shift_V": -0.701, "largest_force_left_eV_per_angstrom": 0.087, "dopants": {"B": {"effective_coordination_number": 2.98, "oxygen_bond_angstrom": 1.367, "share_of_its_oxygens_on_Si": 0.33, "share_of_its_oxygens_on_Hf": 0.67}}, "Si_O_Si_bridges": 44, "oxygens_on_one_Si": 8, "O_O_bonds": 0}, "structure_from_the_learned_potentials": {"cell_angstrom": [10.5, 10.5, 27.0], "elements": "Si Si O O Si O Si O O O O O Si O O O Si O O O O Si O O Si O O O O O Si O O O O O O Si O O Si O O O Si O O O O O O Si O Si O O O Si O Si Si O Si Si Si Si Si O Si O Si O O O O Hf O Hf O O Hf O O Hf Hf Hf O Hf Hf O Hf O O O O O O O O Hf Hf O O O Hf Hf O Hf O O O O O Hf O O Hf Hf O O O Hf O O O O O Hf O O O Hf Hf O O O O Hf Hf Hf O O O O O O O O B O B B O B", "tags": "1110110010101001010011110011100110001110111001110010000001111010000001102221222211111211211112222121222122122211211222111121112111222122112121211111111111", "positions_angstrom": [[10.306, 4.866, 10.999], [9.144, 3.061, 13.09], [9.681, 7.757, 9.599], [8.092, 8.083, 7.48], [0.203, 2.837, 8.78], [7.624, 8.579, 12.419], [3.524, 4.917, 7.505], [3.116, 3.634, 6.561], [1.245, 0.071, 9.148], [4.098, 6.416, 5.013], [4.19, 2.741, 10.99], [0.769, 2.7, 5.584], [0.508, 7.804, 10.564], [2.774, 8.664, 5.983], [2.64, 6.227, 7.146], [7.67, 1.651, 9.463], [5.498, 5.743, 5.645], [0.441, 4.159, 9.682], [1.29, 6.825, 5.057], [4.812, 10.078, 5.577], [1.976, 8.382, 9.982], [4.522, 4.205, 10.331], [1.85, 6.936, 17.51], [3.668, 0.075, 10.467], [6.309, 0.128, 5.771], [5.06, 5.32, 7.152], [5.109, 7.266, 12.732], [4.111, 5.276, 11.44], [3.557, 4.5, 9.058], [6.863, 2.955, 7.215], [2.055, 2.389, 6.54], [5.127, 1.764, 8.928], [2.66, 6.013, 13.539], [10.346, 6.828, 7.398], [1.585, 2.335, 8.098], [8.13, 5.674, 8.492], [8.427, 3.752, 14.349], [7.638, 1.306, 11.068], [6.068, 0.874, 11.29], [6.619, 6.899, 5.589], [9.049, 9.34, 12.428], [10.239, 1.715, 9.843], [6.892, 6.623, 10.936], [3.594, 10.123, 8.012], [2.75, 7.057, 5.752], [8.706, 4.912, 10.809], [6.123, 4.379, 9.91], [8.683, 0.165, 11.567], [6.418, 1.572, 5.012], [9.166, 7.465, 5.157], [8.045, 2.582, 11.988], [3.431, 10.082, 6.406], [10.021, 4.987, 5.647], [7.791, 7.989, 5.872], [2.642, 0.963, 6.042], [6.151, 4.342, 5.038], [6.517, 0.387, 7.356], [4.151, 5.941, 12.899], [0.632, 6.262, 11.1], [2.667, 9.828, 9.396], [4.741, 1.307, 10.443], [9.66, 3.036, 7.567], [7.402, 5.39, 9.999], [9.029, 7.041, 8.319], [10.364, 6.546, 5.787], [6.956, 3.012, 5.581], [6.589, 1.735, 8.242], [8.534, 3.008, 5.185], [9.867, 3.431, 5.992], [10.34, 4.037, 12.413], [6.741, 7.215, 12.469], [7.341, 9.453, 5.319], [6.022, 7.371, 21.982], [8.414, 9.12, 19.975], [3.214, 0.37, 21.929], [2.992, 0.767, 16.059], [5.693, 2.12, 20.171], [9.831, 0.366, 20.46], [6.021, 0.371, 21.982], [3.165, 9.121, 19.972], [7.108, 6.922, 15.71], [9.751, 1.92, 16.775], [2.291, 3.059, 13.347], [1.022, 2.504, 17.822], [3.455, 5.525, 17.865], [7.166, 9.12, 21.559], [10.391, 8.681, 11.782], [5.584, 2.194, 17.739], [4.58, 7.37, 20.455], [7.346, 6.499, 13.794], [1.406, 9.024, 17.751], [3.547, 4.875, 15.871], [4.941, 4.926, 13.949], [5.693, 5.62, 20.17], [3.164, 2.121, 19.973], [0.772, 0.367, 21.985], [3.164, 5.623, 19.973], [1.85, 0.625, 17.822], [8.462, 3.871, 21.934], [0.15, 5.724, 17.593], [1.917, 5.617, 21.56], [6.021, 3.871, 21.984], [0.442, 9.119, 20.172], [0.281, 9.282, 16.107], [7.167, 5.619, 21.56], [1.917, 2.118, 21.56], [4.676, 1.748, 16.079], [7.166, 2.119, 21.56], [0.772, 3.868, 21.988], [3.212, 3.87, 21.928], [5.656, 8.315, 15.66], [5.066, 0.274, 18.298], [8.414, 2.121, 19.976], [5.092, 8.869, 17.431], [1.16, 0.673, 11.416], [3.214, 7.37, 21.931], [9.83, 7.368, 20.46], [4.581, 3.871, 20.456], [9.896, 0.142, 18.338], [9.907, 3.901, 18.261], [4.559, 3.833, 18.339], [8.722, 3.787, 16.285], [0.442, 5.618, 20.173], [7.188, 3.02, 17.119], [7.933, 0.302, 17.135], [10.056, 7.644, 18.307], [0.441, 2.118, 20.175], [8.53, 8.951, 17.827], [4.401, 7.251, 18.345], [1.893, 2.528, 16.026], [0.774, 7.368, 21.985], [1.918, 9.117, 21.559], [9.83, 3.868, 20.461], [9.642, 9.574, 13.959], [8.463, 7.37, 21.935], [8.463, 0.369, 21.933], [8.673, 8.379, 15.787], [1.969, 4.455, 14.626], [4.581, 0.372, 20.457], [1.344, 1.379, 13.205], [5.692, 9.121, 20.169], [0.349, 4.836, 15.757], [8.414, 5.622, 19.975], [8.636, 5.751, 16.712], [10.014, 1.842, 13.701], [6.929, 7.933, 17.802], [5.777, 5.436, 16.157], [3.154, 9.27, 16.78], [0.691, 0.787, 10.168], [1.798, 4.372, 18.046], [9.129, 0.877, 17.389], [9.729, 9.071, 15.222], [2.381, 0.195, 14.325], [4.825, 5.056, 15.296]]}, "structure_after_r2SCAN": {"cell_angstrom": [10.5, 10.5, 27.0], "elements": "Si Si O O Si O Si O O O O O Si O O O Si O O O O Si O O Si O O O O O Si O O O O O O Si O O Si O O O Si O O O O O O Si O Si O O O Si O Si Si O Si Si Si Si Si O Si O Si O O O O Hf O Hf O O Hf O O Hf Hf Hf O Hf Hf O Hf O O O O O O O O Hf Hf O O O Hf Hf O Hf O O O O O Hf O O Hf Hf O O O Hf O O O O O Hf O O O Hf Hf O O O O Hf Hf Hf O O O O O O O O B O B B O B", "tags": "1110110010101001010011110011100110001110111001110010000001111010000001102221222211111211211112222121222122122211211222111121112111222122112121211111111111", "positions_angstrom": [[10.347, 4.912, 10.947], [9.19, 3.139, 13.044], [9.702, 7.749, 9.591], [8.092, 8.083, 7.48], [0.216, 2.872, 8.768], [7.75, 8.656, 12.347], [3.524, 4.917, 7.505], [3.116, 3.634, 6.561], [1.261, 0.09, 9.191], [4.098, 6.416, 5.013], [4.226, 2.786, 11.002], [0.769, 2.7, 5.584], [0.563, 7.824, 10.512], [2.774, 8.664, 5.983], [2.64, 6.227, 7.146], [7.691, 1.681, 9.439], [5.498, 5.743, 5.645], [0.461, 4.231, 9.611], [1.29, 6.825, 5.057], [4.812, 10.078, 5.577], [2.032, 8.384, 9.927], [4.555, 4.241, 10.321], [2.045, 7.159, 17.382], [3.698, 0.106, 10.464], [6.309, 0.128, 5.771], [5.06, 5.32, 7.152], [5.203, 7.426, 12.63], [4.189, 5.379, 11.379], [3.571, 4.501, 9.057], [6.863, 2.955, 7.215], [2.055, 2.389, 6.54], [5.133, 1.788, 8.931], [2.771, 6.194, 13.454], [10.346, 6.828, 7.398], [1.585, 2.335, 8.098], [8.13, 5.674, 8.492], [8.503, 3.931, 14.257], [7.671, 1.361, 11.045], [6.105, 0.926, 11.286], [6.619, 6.899, 5.589], [9.162, 9.434, 12.342], [10.278, 1.779, 9.863], [6.957, 6.68, 10.89], [3.594, 10.123, 8.012], [2.75, 7.057, 5.752], [8.742, 4.946, 10.801], [6.161, 4.387, 9.92], [8.752, 0.238, 11.486], [6.418, 1.572, 5.012], [9.166, 7.465, 5.157], [8.074, 2.627, 11.977], [3.431, 10.082, 6.406], [10.021, 4.987, 5.647], [7.791, 7.989, 5.872], [2.642, 0.963, 6.042], [6.151, 4.342, 5.038], [6.517, 0.387, 7.356], [4.251, 6.102, 12.805], [0.68, 6.3, 11.088], [2.694, 9.851, 9.398], [4.763, 1.345, 10.454], [9.66, 3.036, 7.567], [7.429, 5.405, 9.994], [9.029, 7.041, 8.319], [10.364, 6.546, 5.787], [6.956, 3.012, 5.581], [6.589, 1.735, 8.242], [8.534, 3.008, 5.185], [9.867, 3.431, 5.992], [10.406, 4.062, 12.341], [6.834, 7.319, 12.4], [7.341, 9.453, 5.319], [6.235, 7.6, 21.833], [8.627, 9.349, 19.826], [3.427, 0.599, 21.78], [3.197, 0.991, 15.928], [5.906, 2.35, 20.022], [10.044, 0.596, 20.311], [6.234, 0.6, 21.833], [3.377, 9.35, 19.824], [7.253, 7.119, 15.637], [9.95, 2.156, 16.653], [2.352, 3.232, 13.198], [1.224, 2.729, 17.689], [3.68, 5.754, 17.699], [7.378, 9.349, 21.41], [10.487, 8.759, 11.695], [5.765, 2.433, 17.601], [4.793, 7.6, 20.306], [7.424, 6.613, 13.739], [1.603, 9.242, 17.614], [3.63, 5.004, 15.734], [5.068, 5.116, 13.861], [5.906, 5.849, 20.021], [3.377, 2.351, 19.824], [0.985, 0.596, 21.836], [3.377, 5.853, 19.824], [2.046, 0.846, 17.688], [8.675, 4.1, 21.785], [0.343, 5.942, 17.475], [2.13, 5.847, 21.411], [6.234, 4.101, 21.835], [0.655, 9.348, 20.023], [0.432, 9.494, 15.991], [7.38, 5.849, 21.411], [2.13, 2.347, 21.411], [4.849, 2.03, 15.942], [7.379, 2.348, 21.412], [0.985, 4.098, 21.839], [3.425, 4.099, 21.779], [5.88, 8.586, 15.535], [5.259, 0.509, 18.152], [8.626, 2.35, 19.827], [5.284, 9.107, 17.298], [1.231, 0.796, 11.429], [3.426, 7.6, 21.782], [10.042, 7.597, 20.311], [4.794, 4.1, 20.307], [10.09, 0.368, 18.197], [10.106, 4.126, 18.136], [4.76, 4.065, 18.202], [8.908, 4.003, 16.169], [0.654, 5.847, 20.024], [7.374, 3.256, 17.018], [8.151, 0.512, 16.949], [10.25, 7.864, 18.17], [0.654, 2.348, 20.026], [8.726, 9.169, 17.682], [4.6, 7.488, 18.202], [2.039, 2.718, 15.865], [0.986, 7.597, 21.836], [2.131, 9.346, 21.41], [10.042, 4.097, 20.312], [9.795, 9.726, 13.84], [8.676, 7.6, 21.786], [8.676, 0.598, 21.784], [8.851, 8.532, 15.663], [2.063, 4.616, 14.488], [4.794, 0.601, 20.308], [1.41, 1.543, 13.188], [5.905, 9.35, 20.02], [0.474, 5.026, 15.649], [8.626, 5.851, 19.826], [8.778, 5.958, 16.61], [10.062, 1.952, 13.711], [7.119, 8.164, 17.691], [5.766, 5.755, 16.11], [3.349, 9.493, 16.642], [0.737, 0.859, 10.186], [2.005, 4.591, 17.901], [9.336, 1.094, 17.234], [9.891, 9.245, 15.105], [2.571, 0.393, 14.22], [4.898, 5.266, 15.197]]}, "run_times": ["melt and quench of 2 cells with the learned potential PET-MAD, 64 runs (154 atoms): 2,157 to 5,452 s each on 4 vCPUs (AMD EPYC, Intel Xeon).", "r²SCAN relaxation, 128 runs (154 atoms): 102 to 802 s each on 16 vCPUs (AMD EPYC, Intel Xeon).", "HSE06 single point, 4 runs (154 atoms): 323 to 417 s each on 16 vCPUs (AMD EPYC)."]}